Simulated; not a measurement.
{"formula": "Hf2Ru3Sb2", "space_group": "R3m", "property": "effective masses", "method": {"name": "r²SCAN without spin–orbit coupling or phonons, as the bare bands' conductivity masses, averaged over each edge's carriers at 300 K", "program": "The DFT code and BoltzTraP2 26.3.1", "known_error": "We have no test on the edges of a gap that may lie between d levels, whose masses depend strongly on the functional."}, "notes": ["A carrier's mass is the harmonic mean over directions.", "The distance to the next band is the least at one k-point, among the states within 0.1 eV of the edge.", "Spin–orbit coupling on its heavy atoms can change the masses markedly.", "Coordinates of k are in the reciprocal axes of the conventional cell."], "caution": "Some of these results are doubtful; see the notes after them.", "values": {"electron_mass_mₑ": 2.8, "electron_masses_by_direction_mₑ": {"in the ab plane": 3.2, "along c": 2.2}, "electron_density_of_states_mass_mₑ": 12, "effective_density_of_conduction_states_at_300_K_per_cm3": 1e+21, "conduction_bottom_at": "near k = (0.23, 0.38, 1)", "distance_to_the_next_conduction_band_eV": 0.0, "hole_mass_mₑ": 0.39, "hole_masses_by_direction_mₑ": {"in the ab plane": 0.41, "along c": 0.36}, "hole_density_of_states_mass_mₑ": 0.76, "effective_density_of_valence_states_at_300_K_per_cm3": 1.6e+19, "valence_top_at": "Γ", "distance_to_the_next_valence_band_eV": 0.0}, "structure": {"cell": {"a": 4.481, "c": 21.853}, "sites": [["Hf", "3a", 0, 0, 0], ["Hf", "3a", 0, 0, 0.4928], ["Ru", "3a", 0, 0, 0.1245], ["Ru", "3a", 0, 0, 0.6189], ["Ru", "3a", 0, 0, 0.8731], ["Sb", "3a", 0, 0, 0.2517], ["Sb", "3a", 0, 0, 0.7433]], "relaxed_in": "r²SCAN", "starting_structure": "a calculated one from the Open Quantum Materials Database"}, "ground_state": {"method": "r²SCAN", "program": "dft", "energy_above_hull_meV_per_atom": 0, "magnetic_order": "none"}, "notes_on_the_results": {"notes": ["HSE06 puts the conduction bottom near k = (0.33, 0, 1.17), so the electrons' masses may differ from these.", "The remaining notes are on the crystal's structure and ground state.", "Without spin–orbit coupling, a narrow gap in r²SCAN of a compound of Sb, Te, Hg or Tl can be too wide as well as too narrow."]}, "run_times": {"this_property": ["r²SCAN single point with band energies, 2 runs (7 atoms, 196 k-points): 10 s (bands at 2 k-points) and 17 s (bands at 58 k-points) on 4 vCPUs (AMD EPYC).", "r²SCAN single point with band energies, 5 runs (7 atoms, 196 k-points): from 11 s (bands at 254 k-points) to 15 s (bands at 293 k-points) on 16 vCPUs (AMD EPYC), summing to 63 s.", "BoltzTraP2, band interpolation and Boltzmann transport (7 atoms, 6 bands, 827 irreducible k-points): 43 s on 4 vCPUs (AMD EPYC).", "Together these used 21 vCPU-minutes."]}}